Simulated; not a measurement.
{"material": "amorphous SiO₂/largely crystalline HfO₂ with an oxide layer of Tc", "family": "dipole layers between amorphous silica and largely crystalline hafnia", "design": {"dopant": "Tc", "codopant": null, "share": 50}, "added_cations_1e14_per_cm2": {"Tc": 7.26}, "method": "Learned potentials made this structure. NEP89 quenched the two films, and PET-MAD relaxed them, and then, with every mass set to 25 u, melted the middle of the stack at 5000 K, held it at 3200 K for 4.5 ps, cooled it to 1400 K in 9 ps and then to 100 K, and relaxed it. r²SCAN at 500 eV (PAW, Γ point, dipole correction) then relaxed it for up to 12 steps, towards 0.12 eV/Å. Atoms tagged 0 stayed where the potentials put them, and those tagged 2 moved as one body. The undoped stacks' and crystalline oxides' values were calculated beforehand in the DFT code, with the same PAW files. A threshold shift is the vacuum step of a blank, which is the same stack with a layer of HfO₂, less this stack's. In trials with Tc alone, no chain of bonds joined the silica to the hafnia in 8 of 11 cells. The shift of such a cell is that of two separate faces with the oxide between them, and not of a bonded gate stack.", "check_against_measurements": "This method missed its check: for six elements, differences between mean shifts were 0.32 V off, where 0.25 was allowed and predicting no change gives 0.44. That supports a large change's direction, and not its size. The other quantities are unchecked. No measured shift was compared for Tc.", "limits": "There is no silicon channel, gate metal or fixed charge, and the layer was put at the interface by hand. The potentials have no explicit long-range electrostatics. PET-MAD's energies favour large dipoles more than r²SCAN's do, so it probably exaggerates differences between layers. The slab's free faces can set its gap. The melt's height is fixed by an assumed volume for each oxide, which the added thickness mostly repeats.", "note": "This is one small glass. Its step scatters from glass to glass by 0.6 to 1.2 V, depending on the layer, so only the mean of many is a prediction. A state's shares are as the DFT code divides it among the atoms, and another division would give other shares.", "zero_of_the_shifts": "The blank only adds HfO₂ to HfO₂, which should shift nothing, yet its vacuum step lies 0.26 ± 0.05 V from that of the stack with no layer, for an unknown cause. So the zero of these shifts is unsure by about that much, and those from the blank were mostly more negative than the measured ones.", "left_out_of_the_mean_because": "the gap was under 0.2 eV", "r2SCAN": {"vacuum_step_hafnia_less_silica_eV": 0.624, "slab_gap_eV": 0.026, "highest_filled_state_shares": {"O": 0.45, "Si": 0.02, "Hf": 0.0, "Tc": 0.54}, "lowest_empty_state_shares": {"O": 0.45, "Si": 0.02, "Hf": 0.0, "Tc": 0.54}, "threshold_shift_V": -2.041, "largest_force_left_eV_per_angstrom": 1.164, "dopants": {"Tc": {"effective_coordination_number": 3.98, "oxygen_bond_angstrom": 1.733, "share_of_its_oxygens_on_Si": 0.18, "share_of_its_oxygens_on_Hf": 0.38}}, "Si_O_Si_bridges": 44, "oxygens_on_one_Si": 8, "O_O_bonds": 1}, "structure_from_the_learned_potentials": {"cell_angstrom": [10.5, 10.5, 33.0], "elements": "O O O O O O Si O O O O O Si Si O O Si O O Si O O Si Si O O O Si O Si Si O O O O O Si O O O Si O O Si Si Si O Si Si Si Si Si O O Si Si O O O O O Si O O Si O O O O O O O Hf O Hf Hf O Hf Hf Hf O Hf O O O O O O O Hf Hf O Hf Hf O O O O Hf O O O Hf O O O O Hf O O O O O Hf O O O Hf Hf Hf O Hf O O O Hf Hf O O O O O O O O O O Hf Hf O O O Hf O Tc O O Tc O O O O O O O O O O O O Tc Tc Tc Tc Tc O O O O O Tc O O O O O O O O O", "tags": "110111010000111101000011111101010110011010100010111110011111100110000001211121212222122121212111212211212112111221112111122221221122122221211122111111111111111111111111111111111111", "positions_angstrom": [[8.897, 4.041, 11.163], [9.997, 9.348, 10.912], [5.738, 10.232, 6.524], [5.378, 7.092, 16.895], [2.469, 5.964, 13.064], [4.275, 0.551, 10.939], [6.43, 6.566, 7.753], [0.054, 5.889, 12.07], [1.25, 0.537, 7.638], [0.655, 1.933, 5.517], [3.642, 8.702, 6.963], [6.142, 5.999, 9.274], [5.558, 3.213, 13.014], [5.239, 6.991, 10.19], [10.053, 1.359, 9.326], [5.462, 9.802, 12.976], [0.728, 7.141, 8.154], [2.232, 1.791, 9.714], [9.621, 7.134, 5.607], [8.644, 1.46, 8.492], [10.139, 5.967, 7.911], [3.02, 0.403, 5.845], [4.057, 5.83, 12.897], [8.823, 1.279, 13.5], [0.477, 7.101, 14.344], [8.382, 1.603, 11.982], [8.893, 8.756, 10.129], [9.023, 5.393, 12.026], [0.461, 9.756, 5.412], [6.898, 9.504, 13.689], [0.999, 1.764, 8.674], [4.605, 6.288, 11.47], [2.16, 6.698, 7.501], [0.951, 7.397, 9.725], [6.394, 3.265, 11.623], [4.944, 6.432, 7.038], [1.363, 0.512, 6.021], [7.714, 2.373, 9.487], [7.87, 8.807, 12.614], [7.773, 0.113, 8.266], [3.176, 0.448, 9.758], [8.379, 9.39, 6.095], [6.541, 3.508, 14.261], [7.14, 9.61, 7.152], [4.124, 10.233, 6.902], [3.674, 7.267, 7.673], [4.855, 1.785, 13.224], [10.28, 2.947, 6.502], [1.114, 6.786, 12.866], [7.779, 8.09, 11.179], [1.015, 8.7, 10.653], [7.845, 2.816, 11.023], [8.519, 5.123, 13.542], [0.056, 8.493, 7.558], [9.87, 8.713, 6.105], [4.402, 0.414, 12.533], [1.634, 2.656, 12.828], [1.458, 8.183, 12.131], [4.364, 4.27, 13.051], [8.102, 6.524, 11.368], [7.708, 0.326, 14.173], [9.252, 5.818, 6.555], [8.962, 2.128, 7.04], [1.029, 8.945, 16.48], [8.057, 3.967, 14.552], [9.746, 4.379, 5.911], [3.961, 7.389, 9.268], [6.796, 8.162, 7.816], [7.65, 5.815, 6.96], [4.055, 0.388, 8.396], [0.745, 3.134, 7.818], [2.132, 9.74, 10.112], [5.203, 6.65, 26.058], [8.706, 1.814, 23.914], [1.162, 5.346, 22.083], [6.676, 9.6, 23.769], [5.203, 2.766, 27.531], [6.02, 6.1, 22.191], [3.453, 4.062, 27.161], [1.096, 9.049, 21.109], [1.703, 2.766, 27.534], [6.954, 9.313, 27.159], [10.453, 0.283, 25.773], [6.953, 2.812, 25.577], [1.522, 10.424, 19.631], [5.206, 8.018, 27.529], [5.203, 10.458, 27.583], [3.562, 1.341, 21.592], [3.451, 2.811, 25.576], [8.642, 0.562, 21.463], [3.453, 9.312, 27.159], [8.737, 9.487, 23.172], [6.951, 4.062, 27.161], [0.158, 2.414, 23.401], [5.527, 5.705, 20.329], [6.867, 0.615, 22.497], [3.453, 0.284, 25.769], [8.186, 4.599, 16.042], [8.701, 6.648, 26.059], [10.457, 8.063, 25.573], [4.724, 9.431, 23.692], [5.195, 1.511, 24.012], [10.454, 9.31, 27.16], [0.026, 1.05, 21.936], [3.454, 5.535, 25.772], [1.904, 3.496, 22.564], [9.523, 1.289, 19.497], [1.703, 6.648, 26.057], [1.746, 1.302, 24.018], [10.063, 3.634, 17.804], [8.052, 2.585, 21.431], [8.704, 8.017, 27.53], [8.703, 10.459, 27.588], [6.789, 2.668, 23.236], [5.135, 3.727, 22.375], [8.168, 6.584, 21.202], [10.454, 2.81, 25.579], [3.857, 6.788, 19.924], [8.737, 4.484, 21.258], [3.533, 3.308, 21.349], [6.867, 8.058, 22.499], [5.204, 1.399, 26.058], [3.454, 8.061, 25.574], [1.703, 5.208, 27.584], [5.203, 5.208, 27.586], [3.464, 0.55, 23.329], [1.703, 1.398, 26.061], [8.704, 2.768, 27.534], [0.169, 7.356, 22.039], [5.082, 6.554, 23.963], [8.7, 5.208, 27.587], [6.952, 5.534, 25.771], [1.926, 6.487, 23.732], [6.957, 8.063, 25.573], [1.703, 8.017, 27.528], [6.956, 0.286, 25.771], [1.704, 10.458, 27.586], [3.46, 7.74, 23.481], [10.452, 4.062, 27.163], [8.862, 6.907, 23.8], [4.313, 7.419, 21.74], [10.017, 4.264, 22.86], [8.705, 1.4, 26.062], [10.451, 5.534, 25.773], [1.55, 1.213, 13.665], [2.103, 7.81, 20.06], [4.826, 6.719, 13.997], [0.723, 1.396, 19.129], [1.929, 1.462, 15.254], [2.322, 9.345, 22.672], [3.556, 5.56, 18.166], [6.581, 8.542, 14.937], [2.898, 6.955, 15.89], [7.83, 2.167, 17.55], [5.604, 0.251, 17.701], [2.869, 0.07, 13.053], [0.877, 1.415, 17.468], [2.833, 5.242, 20.902], [7.919, 4.445, 19.17], [10.315, 0.571, 13.516], [1.218, 7.346, 16.02], [6.301, 9.585, 18.696], [8.9, 7.808, 22.332], [4.259, 3.988, 17.854], [8.4, 3.732, 17.672], [4.043, 9.274, 15.63], [7.15, 10.372, 19.996], [9.516, 9.175, 20.886], [4.235, 3.049, 19.324], [5.023, 8.492, 19.238], [4.911, 7.849, 15.487], [3.336, 3.251, 16.663], [1.557, 2.73, 19.788], [7.436, 8.735, 17.79], [6.252, 8.198, 10.628], [10.445, 5.109, 20.53], [0.464, 6.329, 17.11], [7.376, 4.691, 22.824], [5.847, 4.133, 17.274], [8.989, 2.64, 14.376]]}, "structure_after_r2SCAN": {"cell_angstrom": [10.5, 10.5, 33.0], "elements": "O O O O O O Si O O O O O Si Si O O Si O O Si O O Si Si O O O Si O Si Si O O O O O Si O O O Si O O Si Si Si O Si Si Si Si Si O O Si Si O O O O O Si O O Si O O O O O O O Hf O Hf Hf O Hf Hf Hf O Hf O O O O O O O Hf Hf O Hf Hf O O O O Hf O O O Hf O O O O Hf O O O O O Hf O O O Hf Hf Hf O Hf O O O Hf Hf O O O O O O O O O O Hf Hf O O O Hf O Tc O O Tc O O O O O O O O O O O O Tc Tc Tc Tc Tc O O O O O Tc O O O O O O O O O", "tags": "110111010000111101000011111101010110011010100010111110011111100110000001211121212222122121212111212211212112111221112111122221221122122221211122111111111111111111111111111111111111", "positions_angstrom": [[9.061, 4.061, 11.199], [10.078, 9.17, 11.151], [5.738, 10.232, 6.524], [5.504, 7.09, 16.873], [2.65, 5.884, 13.151], [4.265, 0.624, 10.98], [6.43, 6.566, 7.753], [0.192, 5.876, 12.177], [1.25, 0.537, 7.638], [0.655, 1.933, 5.517], [3.642, 8.702, 6.963], [6.142, 5.999, 9.274], [5.791, 3.381, 13.128], [5.254, 6.996, 10.204], [10.06, 1.328, 9.306], [5.614, 10.166, 13.023], [0.728, 7.141, 8.154], [2.241, 1.799, 9.689], [9.621, 7.134, 5.607], [8.644, 1.46, 8.492], [10.139, 5.967, 7.911], [3.02, 0.403, 5.845], [4.248, 6.04, 13.02], [9.057, 1.234, 13.418], [0.714, 7.174, 14.396], [8.496, 1.6, 11.944], [8.928, 8.839, 10.284], [9.159, 5.385, 12.127], [0.461, 9.756, 5.412], [6.948, 9.625, 13.77], [0.999, 1.764, 8.674], [4.641, 6.314, 11.492], [2.16, 6.698, 7.501], [0.958, 7.412, 9.71], [6.582, 3.4, 11.706], [4.944, 6.432, 7.038], [1.363, 0.512, 6.021], [7.779, 2.42, 9.505], [7.788, 8.743, 12.724], [7.773, 0.113, 8.266], [3.194, 0.466, 9.789], [8.379, 9.39, 6.095], [6.839, 3.296, 14.348], [7.14, 9.61, 7.152], [4.124, 10.233, 6.902], [3.674, 7.267, 7.673], [4.782, 2.134, 13.134], [10.28, 2.947, 6.502], [1.314, 6.741, 12.935], [7.814, 8.067, 11.281], [1.102, 8.653, 10.716], [7.974, 2.862, 11.052], [8.655, 5.077, 13.642], [0.056, 8.493, 7.558], [9.87, 8.713, 6.105], [4.441, 0.661, 12.591], [1.707, 2.83, 12.697], [1.681, 8.089, 12.114], [4.919, 4.668, 13.378], [8.23, 6.521, 11.462], [7.962, 0.326, 14.164], [9.252, 5.818, 6.555], [8.962, 2.128, 7.04], [1.066, 9.033, 16.58], [8.341, 3.841, 14.631], [9.746, 4.379, 5.911], [3.961, 7.389, 9.268], [6.796, 8.162, 7.816], [7.65, 5.815, 6.96], [4.055, 0.388, 8.396], [0.745, 3.134, 7.818], [2.145, 9.752, 10.129], [5.95, 5.983, 26.457], [9.427, 1.196, 24.32], [1.868, 4.732, 22.502], [7.372, 9.159, 24.183], [5.95, 2.099, 27.93], [6.834, 5.584, 22.553], [4.2, 3.395, 27.56], [1.752, 8.446, 21.615], [2.45, 2.1, 27.932], [7.702, 8.646, 27.558], [11.2, -0.384, 26.172], [7.7, 2.145, 25.976], [2.17, 9.807, 20.045], [5.953, 7.351, 27.928], [5.95, 9.792, 27.982], [4.247, 0.698, 22.027], [4.198, 2.144, 25.975], [9.331, 0.078, 21.466], [4.2, 8.646, 27.558], [9.482, 8.655, 23.994], [7.698, 3.395, 27.56], [0.866, 1.771, 23.78], [6.23, 5.055, 20.743], [7.76, -0.075, 22.729], [4.2, -0.383, 26.168], [8.596, 4.284, 16.171], [9.448, 5.982, 26.458], [11.204, 7.396, 25.971], [5.464, 8.759, 24.088], [6.099, 0.667, 24.367], [11.201, 8.643, 27.559], [0.648, 0.5, 22.208], [4.202, 4.868, 26.171], [2.614, 2.885, 23.0], [10.316, 0.86, 19.643], [2.45, 5.981, 26.456], [2.453, 0.64, 24.389], [10.773, 3.374, 17.525], [8.718, 2.035, 21.703], [9.451, 7.35, 27.929], [9.45, 9.792, 27.987], [7.583, 2.052, 23.558], [5.844, 2.95, 22.832], [8.87, 5.956, 21.705], [11.201, 2.143, 25.978], [4.543, 6.163, 20.376], [9.472, 3.947, 21.563], [4.248, 2.672, 21.799], [7.635, 7.558, 22.873], [5.952, 0.732, 26.457], [4.202, 7.395, 25.973], [2.45, 4.541, 27.983], [5.95, 4.541, 27.984], [4.178, -0.136, 23.739], [2.45, 0.732, 26.46], [9.452, 2.101, 27.933], [0.839, 6.762, 22.531], [5.848, 5.891, 24.332], [9.447, 4.541, 27.986], [7.699, 4.868, 26.17], [2.674, 5.842, 24.108], [7.704, 7.396, 25.972], [2.45, 7.35, 27.927], [7.703, -0.38, 26.17], [2.451, 9.791, 27.985], [4.242, 7.072, 23.89], [11.199, 3.395, 27.562], [9.556, 6.096, 24.237], [5.101, 6.853, 22.121], [10.715, 3.613, 23.17], [9.452, 0.733, 26.461], [11.198, 4.868, 26.172], [1.63, 1.496, 13.706], [2.784, 7.203, 20.601], [4.774, 7.214, 13.914], [1.561, 0.85, 19.501], [1.79, 1.806, 15.323], [3.04, 8.702, 23.113], [4.334, 4.987, 18.537], [6.55, 8.771, 15.061], [3.058, 7.147, 16.015], [8.676, 1.748, 17.544], [6.484, -0.698, 17.731], [2.967, 0.284, 13.216], [1.934, 0.982, 17.891], [3.554, 4.615, 21.331], [8.889, 3.873, 19.325], [10.547, 0.545, 13.346], [1.341, 7.454, 16.111], [7.052, 8.757, 18.896], [9.594, 7.224, 22.94], [5.082, 3.431, 18.291], [9.124, 3.34, 17.711], [4.132, 9.505, 15.941], [7.937, 9.722, 20.056], [10.135, 8.624, 21.489], [4.966, 2.47, 19.735], [5.703, 7.859, 19.574], [4.881, 8.031, 15.635], [4.275, 2.664, 17.046], [2.309, 2.141, 20.304], [8.11, 7.673, 18.199], [6.323, 8.165, 10.619], [11.192, 4.562, 20.889], [0.616, 6.348, 17.136], [8.069, 4.043, 23.172], [6.704, 3.608, 17.82], [9.33, 2.598, 14.268]]}, "run_times": ["melt and quench of 2 cells with the learned potential PET-MAD, 64 runs (180 atoms): 2,883 to 8,793 s each on 4 vCPUs (AMD EPYC, Intel Xeon).", "r²SCAN relaxation, 114 runs (180 atoms): 167 to 1,161 s each on 16 vCPUs (AMD EPYC, Intel Xeon).", "HSE06 single point, 4 runs (180 atoms): 916 to 1,909 s each on 16 vCPUs (AMD EPYC, Intel Xeon).", "r²SCAN relaxation (180 atoms): 895 s on 16 vCPUs (AMD EPYC)."]}